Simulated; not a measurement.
{"formula": "SrPd2Zn5", "space_group": "Immm", "property": "plasma frequency and Fermi velocity", "method": {"name": "r²SCAN", "program": "The DFT code and BoltzTraP2 26.3.1", "known_error": "In our tests on 28 metals, its plasma frequencies missed the measured ones by 13% in the median and were mostly too high, most of all in the magnets Fe and FeSn, at 1.7 and 2.6 times the measured."}, "notes": ["BoltzTraP2 interpolated the bands from 645 irreducible k-points. The sums over the Fermi surface are at 300 K, without spin–orbit coupling. The plasma frequency is Drude's, unscreened. All electrons are taken to have one mean free path λ, which isn't calculated. Correlations that make electrons heavier are left out."], "values": {"plasma_frequency_eV": 5.55, "rms_fermi_velocity_1e5_m_per_s": 7.24, "resistivity_times_mean_free_path_1e-16_ohm_m2": 12.5, "lowest_plasma_frequency_eV": 5.12, "highest_plasma_frequency_eV": 5.89, "resistivity_times_mean_free_path_along_best_axis_1e-16_ohm_m2": 10.6, "resistivity_times_mean_free_path_along_worst_axis_1e-16_ohm_m2": 14.8}, "structure": {"cell": {"a": 4.071, "b": 7.297, "c": 9.899}, "sites": [["Sr", "2a", 0, 0, 0], ["Pd", "4j", 0.5, 0, 0.2521], ["Zn", "2d", 0.5, 0, 0.5], ["Zn", "8l", 0, 0.1822, 0.3512]], "relaxed_in": "r²SCAN", "starting_structure": "a calculated one from the Alexandria database"}, "ground_state": {"method": "r²SCAN", "program": "dft", "energy_above_hull_meV_per_atom": 84, "magnetic_order": "none"}, "notes_on_the_results": {"notes": ["The plasma frequency is 5.89 eV along a, 5.62 along c and 5.12 along b, with a root mean square of 5.55. On their own k-mesh, these sums have 0.41 states per eV and atom at the Fermi level.", "The resistivity times λ is 10.6 × 10⁻¹⁶ Ω m² along a, 13.0 along c and 14.8 along b, with a harmonic mean of 12.5."]}, "run_times": {"this_property": ["r²SCAN single point with band energies (8 atoms, 288 k-points, bands at 98 k-points): 16 s on 4 vCPUs (AMD EPYC).", "r²SCAN single point with band energies, 4 runs (8 atoms, 288 k-points): from 11 s (bands at 244 k-points) to 21 s (bands at 645 k-points) on 16 vCPUs (AMD EPYC), summing to 62 s.", "BoltzTraP2, band interpolation and Boltzmann transport, 3 runs (8 atoms, 6 bands): from 13 s (98 irreducible k-points) to 14 s (244 irreducible k-points) on 4 vCPUs (AMD EPYC), summing to 40 s.", "Together these used 20 vCPU-minutes."]}}